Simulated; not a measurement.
{"formula": "Th2ScNi2", "space_group": "P4/mbm", "property": "orbital make-up of the electronic states", "method": {"name": "r²SCAN, with Löwdin's projections of the states", "program": "our DFT code", "known_error": "In our tests on 61 crystals, our DFT code and VASP agreed within 0.05 eV on a centre and 1 point on a share nine times in ten, but another choice of orbitals often changes a share by 10 to 60% of itself, and typically moves a centre by 0.1 eV, or by 0.3 for an early metal's d and 0.7 for a metal's p."}, "notes": ["Our DFT code projects the states on free atoms' orbitals, made orthogonal by Löwdin's method, and our own script averages over energy, so counts and shares are approximate.", "A shell's centre is the mean energy of the middle 80% of its filled states, over all its element's atoms, and its marks are the means around their 10% and 90% points. Its count includes its share of the bonds, so a formally empty shell has one too.", "Energies are from the Fermi level, and states are counted down to −12 eV, or −17 for Th 6d and Sc 3d. A shell may have gaps between its marks, so its centre is a mean and needn't be a level. Weight in a distant band can pull a mark far out, and the centre too.", "Densities of states are of both spins, and are converged to about 5%, except beside narrow peaks and in dips. Those at the Fermi level are averaged over about 0.1 eV, so beside a steep edge they take in its tail.", "The rest of the states lies in shells that aren't named, such as most elements' outer s, or in no orbital, as between the atoms. Most metals' empty p shells aren't projected on, so their neighbours' counts and shares take in part of that weight.", "The d shells of Th and Sc are wide enough to take in part of the neighbours' states, so their weight in the filled states and at the Fermi level can be too high.", "The f shell of Th is empty in the free atom, so its count is mixed in from other states, and its weight in the filled states and at the Fermi level depends much on the projection.", "These states are calculated without spin–orbit coupling, which would split Th 5f and Th 6d."], "values": {"filled_shells": {"Th 6d": {"electrons_per_atom": 3.2, "centre_eV": -2.12, "lower_mark_eV": -3.8, "upper_mark_eV": -0.4}, "Th 5f": {"electrons_per_atom": 0.5, "centre_eV": -1.47, "lower_mark_eV": -2.9, "upper_mark_eV": -0.2}, "Sc 3d": {"electrons_per_atom": 1.7, "centre_eV": -1.35, "lower_mark_eV": -3.1, "upper_mark_eV": -0.2}, "Ni 3d": {"electrons_per_atom": 8.8, "centre_eV": -2.27, "lower_mark_eV": -3.0, "upper_mark_eV": -1.5}}, "states_at_the_fermi_level_per_eV_per_atom": 0.8, "mean_states_per_eV_per_atom_in_ranges_from_the_fermi_level": {"−1.5 to 0 eV": 0.85, "−0.3 to 0 eV": 0.87, "0 to 0.3 eV": 0.74, "0 to 1.5 eV": 1.3}, "shares_at_the_fermi_level_percent": {"Th 6d": 40, "Sc 3d": 16, "Th 5f": 13, "Ni 3d": 12, "the rest": 19}, "states_at_the_fermi_level_per_eV_per_atom_of_its_element": {"Th 6d": 0.8, "Th 5f": 0.27, "Sc 3d": 0.62, "Ni 3d": 0.24}}, "structure": {"cell": {"a": 7.602, "c": 3.716}, "sites": [["Th", "4g", 0.1739, 0.6739, 0], ["Sc", "2b", 0, 0, 0.5], ["Ni", "4h", 0.3748, 0.8748, 0.5]], "relaxed_in": "r²SCAN", "starting_structure": "a calculated one from the Open Quantum Materials Database"}, "ground_state": {"method": "r²SCAN", "program": "our DFT code", "energy_above_hull_meV_per_atom": 0, "magnetic_order": "none"}, "notes_on_the_results": {"notes": ["Within 1.5 eV of the Fermi level the density of states, per eV and atom and averaged over about 0.1 eV, is highest (2.40) at +1.05 eV. It stays above half of that from +0.73 to +1.33 eV. Within 1.5 eV of the Fermi level it is lowest (0.56) at −1.10 eV."]}, "run_times": {"this_property": ["Our DFT code, r²SCAN single point with density of states (10 atoms, 250 k-points, 1,458-point k-mesh for the density of states): 23 s on 16 vCPUs (Intel Xeon)."]}}